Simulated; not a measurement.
{"formula": "MnRu3Al2", "space_group": "Cmmm", "property": "electric field gradients and quadrupole couplings", "method": {"name": "r²SCAN", "program": "dft", "known_error": "In our tests on 74 crystals, none a known magnet or with a U, 83 quadrupole couplings lay typically 10% from the measured ones, but small ones can be far off, and in four salts with nearly degenerate d orbitals Fe's Mössbauer splittings were mostly 1.6 to 3 times too large."}, "notes": ["The gradients are for atoms at rest. Vzz is the tensor's principal value of largest size. A coupling is the size of eQVzz/h, for the isotope's tabulated quadrupole moment Q (Stone, IAEA, INDC(NDS)-0833, 2021). A site's number counts its element's sites in the structure's order.", "The gradients are those of the magnetic state, whose order, uneven filling of the orbitals or slight distortion can give a site a gradient or an asymmetry that the structure's symmetry forbids. Where it makes a site's atoms differ, the largest is given. An NQR line leaves out the hyperfine field of that order, which would split it.", "The remaining notes are on the crystal's structure and ground state.", "r²SCAN can give a metal moments that are too large, or that the real one lacks, and can choose the wrong order."], "caution": "Some of these results are doubtful; see the notes after them.", "values": {"sites": {"Mn": {"Vzz_1e21_V_per_m2": 0.12, "asymmetry": 0.63, "isotope": "55Mn", "quadrupole_coupling_size_MHz": 0.955, "highest_NQR_line_MHz": 0.268}, "Ru1": {"Vzz_1e21_V_per_m2": 4.53, "asymmetry": 0.78, "isotope": "101Ru", "quadrupole_coupling_size_MHz": 50.4, "highest_NQR_line_MHz": 13.8}, "Ru2": {"Vzz_1e21_V_per_m2": -2.93, "asymmetry": 0.73, "isotope": "101Ru", "quadrupole_coupling_size_MHz": 32.6, "highest_NQR_line_MHz": 9.0}, "Al": {"Vzz_1e21_V_per_m2": 0.17, "asymmetry": 0.65, "Vzz_axis": "along c", "isotope": "27Al", "quadrupole_coupling_size_MHz": 0.587, "highest_NQR_line_MHz": 0.164}}}, "structure": {"cell": {"a": 4.214, "b": 12.619, "c": 2.992}, "sites": [["Mn", "2a", 0, 0, 0], ["Ru", "2c", 0.5, 0, 0.5], ["Ru", "4j", 0, 0.1658, 0.5], ["Al", "4i", 0, 0.3357, 0]], "relaxed_in": "r²SCAN", "starting_structure": "a calculated one from the Alexandria database"}, "ground_state": {"method": "r²SCAN", "program": "dft", "energy_above_hull_meV_per_atom": 20, "magnetic_order": "ferromagnetic", "kind_of_order_is_decided_in_this_method": false}, "notes_on_the_results": {"notes": ["By Löwdin's projections, Al's p orbital along the axis of Vzz holds 0.73 electrons, and the two across it 0.77 each on average. These counts move charge from anions to cations, so they compare only between sites with like neighbours, and to about 0.03 electron. In our tests an imbalance of under 0.2 electron followed the gradient poorly.", "At Mn, Ru1 and Ru2, a coarser mesh of k-points may change the gradient by up to a quarter, or by 0.04 × 10²¹ V/m² where it is small.", "The remaining notes are on the crystal's structure and ground state.", "The magnetic order is undecided, since the lowest states are too close to rank with confidence."]}, "run_times": {"this_property": ["r²SCAN single point with electric field gradients, 2 runs (6 atoms, spin-polarised): 35 s (2,250 k-points) and 51 s (5,100 k-points) on 16 vCPUs (AMD EPYC).", "r²SCAN single point (6 atoms, 1,188 k-points, spin-polarised): 59 s on 4 vCPUs (AMD EPYC).", "Together these used 27 vCPU-minutes."]}}